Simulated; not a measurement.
{"formula": "Sc4Nb2Sn3N3", "space_group": "C2/c", "property": "plasma frequency and Fermi velocity", "method": {"name": "r²SCAN", "program": "The DFT code and BoltzTraP2 26.3.1", "known_error": "In our tests on 28 metals, its plasma frequencies missed the measured ones by 13% in the median and were mostly too high, most of all in the magnets Fe and FeSn, at 1.7 and 2.6 times the measured."}, "notes": ["BoltzTraP2 interpolated the bands from 2913 irreducible k-points. The sums over the Fermi surface are at 300 K, without spin–orbit coupling. The plasma frequency is Drude's, unscreened. All electrons are taken to have one mean free path λ, which isn't calculated. Correlations that make electrons heavier are left out."], "structure": {"cell": {"a": 9.806, "b": 5.701, "c": 14.39, "beta": 102.86}, "sites": [["Sc", "8f", 0.111, 0.0841, 0.084], ["Sc", "8f", 0.2226, 0.0828, 0.416], ["Nb", "8f", 0.0552, 0.4202, 0.9231], ["Sn", "4e", 0, 0.8982, 0.25], ["Sn", "8f", 0.1587, 0.4229, 0.2502], ["N", "4c", 0.25, 0.25, 0], ["N", "8f", 0.0862, 0.2416, 0.5001]], "relaxed_in": "r²SCAN", "starting_structure": "a calculated one from the Open Quantum Materials Database"}, "values": {"plasma_frequency_eV": 2.9, "rms_fermi_velocity_1e5_m_per_s": 3.75, "resistivity_times_mean_free_path_1e-16_ohm_m2": 24.6, "lowest_plasma_frequency_eV": 1.69, "highest_plasma_frequency_eV": 3.61, "resistivity_times_mean_free_path_along_best_axis_1e-16_ohm_m2": 17.6, "resistivity_times_mean_free_path_along_worst_axis_1e-16_ohm_m2": 55.7}, "ground_state": {"method": "r²SCAN", "program": "dft", "energy_above_hull_meV_per_atom": 93, "magnetic_order": "none"}, "notes_on_the_results": {"notes": ["The plasma frequency is 3.61 eV at 5° from a, 3.06 along b and 1.69 at 5° from the normal to the ab plane, with a root mean square of 2.90. On their own k-mesh, these sums have 0.37 states per eV and atom at the Fermi level.", "The resistivity times λ is 17.6 × 10⁻¹⁶ Ω m² at 4° from a, 21.3 along b and 55.7 at 4° from the normal to the ab plane, with a harmonic mean of 24.6."]}, "run_times": {"this_property": ["r²SCAN single point with band energies, 11 runs (24 atoms, 120 k-points): from 14 s (bands at 57 k-points) to 4.6 min (bands at 1,116 k-points) on 16 vCPUs, summing to 25 min.", "BoltzTraP2, band interpolation and Boltzmann transport, 5 runs (24 atoms, 8 bands): from 3 s (57 irreducible k-points) to 49 s (2,913 irreducible k-points) on 4 vCPUs (AMD EPYC), summing to 64 s.", "Together these used 6.7 vCPU-hours."]}}